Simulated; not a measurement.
{"formula": "CsV2WO8", "space_group": "P-3m1", "property": "electric field gradients and quadrupole couplings", "method": {"name": "r²SCAN+U (U = 1 eV on V and 3 eV on W)", "program": "dft", "known_error": "In our tests on 74 crystals, none a known magnet or with a U, 83 quadrupole couplings lay typically 10% from the measured ones, but small ones can be far off, and in four salts with nearly degenerate d orbitals Fe's Mössbauer splittings were mostly 1.6 to 3 times too large."}, "notes": ["The gradients are for atoms at rest. Vzz is the tensor's principal value of largest size. A coupling is the size of eQVzz/h, for the isotope's tabulated quadrupole moment Q (Stone, IAEA, INDC(NDS)-0833, 2021). A site's number counts its element's sites in the structure's order.", "Spin–orbit coupling is left out, which can move the gradients at and beside W. In our tests it moved some heavy elements' by next to nothing, and Bi's in Bi₂Se₃ by over half.", "We haven't compared a gradient at W with measurement, so the known error doesn't cover it.", "The gradients are those of the magnetic state, whose order, uneven filling of the orbitals or slight distortion can give a site a gradient or an asymmetry that the structure's symmetry forbids. Where it makes a site's atoms differ, the largest is given. An NQR line leaves out the hyperfine field of that order, which would split it.", "The remaining notes are on the crystal's structure and ground state.", "The magnetic orders were compared without spin–orbit coupling, which is strong on W, and can change which is lowest.", "r²SCAN+U can choose the wrong magnetic order, or give one to a crystal that really has none.", "A U can give moments to a compound with one d electron that really has none, as it does the metal SrVO₃, and VO₂, whose ions really pair."], "caution": "Some of these results are doubtful; see the notes after them.", "values": {"sites": {"Cs": {"Vzz_1e21_V_per_m2": 1.05, "asymmetry": 0.0, "isotope": "133Cs", "quadrupole_coupling_size_MHz": 0.087, "highest_NQR_line_MHz": 0.019}, "V": {"Vzz_1e21_V_per_m2": -1.85, "asymmetry": 0.0, "Vzz_axis": "along c (towards a neighbouring O)", "isotope": "51V", "quadrupole_coupling_size_MHz": 2.32, "highest_NQR_line_MHz": 0.498}, "W": {"Vzz_1e21_V_per_m2": 11.1, "asymmetry": 0.0}, "O1": {"Vzz_1e21_V_per_m2": -0.02}, "O2": {"Vzz_1e21_V_per_m2": 3.73, "asymmetry": 0.73, "isotope": "17O", "quadrupole_coupling_size_MHz": 2.31, "highest_NQR_line_MHz": 0.639}}}, "structure": {"cell": {"a": 5.57, "c": 8.205}, "sites": [["Cs", "1a", 0, 0, 0], ["V", "2d", "1/3", "2/3", 0.2907], ["W", "1b", 0, 0, 0.5], ["O", "2d", "1/3", "2/3", 0.0937], ["O", "6i", 0.1618, 0.8382, 0.3626]], "relaxed_in": "r²SCAN+U (U = 1 eV on V and 3 eV on W)", "starting_structure": "a calculated one from the Alexandria database"}, "ground_state": {"method": "r²SCAN+U", "program": "dft", "energy_above_hull_meV_per_atom": 45, "magnetic_order": "ferromagnetic", "kind_of_order_is_decided_in_this_method": false}, "notes_on_the_results": {"notes": ["By Löwdin's projections, V's d orbitals hold 3.26 electrons, and dxy + dx²−y² − (dxz + dyz)/2 − dz² is −0.19, with z along the axis of Vzz. These counts move charge from anions to cations, so they compare only between sites with like neighbours, and to about 0.03 electron. A positive imbalance makes Vzz more positive, but uneven p orbitals, which aren't counted, often outweigh it.", "At Cs, W, O1 and O2, a coarser mesh of k-points may change the gradient by up to a quarter, or by 0.04 × 10²¹ V/m² where it is small.", "At O1 the asymmetry comes out as 0.00, and 17O's coupling and highest NQR line as 0.015 and 0.004 MHz. Only Vzz is given as a value, and it shows only that the gradient is near zero, since in a metal so small a one may be mostly the k-mesh's noise.", "The remaining notes are on the crystal's structure and ground state.", "The magnetic order is undecided, since the lowest states are too close to rank with confidence.", "The V and W ions lie on a symmetry axis and, by a rough count from the net moment, may have their d level partly filled, and no run started from a Jahn–Teller distortion that alternates from ion to ion. So r²SCAN+U could have missed a gap that needs such a distortion, or an order of the orbitals or charges.", "The electrons with a U may settle in several states, and this is the lowest that a search found in this cell.", "The ground state's Fermi level lies about 0.7 eV above a gap of about 2.0 eV, with 1 electron between them for every 12 atoms.", "The crystal comes out as a metal with its U, which suits insulators: a U favours moments, and an order of charges or orbitals that would open a gap can be missed."]}, "run_times": {"this_property": ["r²SCAN+U single point with electric field gradients, 2 runs (12 atoms, spin-polarised): 26 s (450 k-points) and 36 s (972 k-points) on 16 vCPUs (Intel Xeon).", "r²SCAN+U single point (12 atoms, 576 k-points, spin-polarised): 94 s on 16 vCPUs (Intel Xeon).", "Together these used 42 vCPU-minutes."]}}